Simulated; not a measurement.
{"material": "amorphous SiO₂/largely crystalline HfO₂ with an oxide layer of 75% Sn and 25% C", "family": "dipole layers between amorphous silica and largely crystalline hafnia", "design": {"dopant": "C", "codopant": "Sn", "share": 75}, "added_cations_1e14_per_cm2": {"C": 1.81, "Sn": 5.44}, "method": "Learned potentials made this structure. NEP89 quenched the two films, and PET-MAD relaxed them, and then, with every mass set to 25 u, melted the middle of the stack at 5000 K, held it at 3200 K for 4.5 ps, cooled it to 1400 K in 9 ps and then to 100 K, and relaxed it. r²SCAN at 500 eV (PAW, Γ point, dipole correction) then relaxed it for up to 12 steps, towards 0.12 eV/Å. Atoms tagged 0 stayed where the potentials put them, and those tagged 2 moved as one body. The undoped stacks' and crystalline oxides' values were calculated beforehand in the DFT code, with the same PAW files. A threshold shift is the vacuum step of a blank, which is the same stack with a layer of HfO₂, less this stack's. In trials with C alone, no chain of bonds joined the silica to the hafnia in 12 of 16 cells. The shift of such a cell is that of two separate faces with the oxide between them, and not of a bonded gate stack. About half of the carbon was free CO₂.", "check_against_measurements": "This method missed its check: for six elements, differences between mean shifts were 0.32 V off, where 0.25 was allowed and predicting no change gives 0.44. That supports a large change's direction, and not its size. The other quantities are unchecked. No measured shift was compared for C. No measured shift was compared for Sn.", "limits": "There is no silicon channel, gate metal or fixed charge, and the layer was put at the interface by hand. The potentials have no explicit long-range electrostatics. PET-MAD's energies favour large dipoles more than r²SCAN's do, so it probably exaggerates differences between layers. The slab's free faces can set its gap. The melt's height is fixed by an assumed volume for each oxide, which the added thickness mostly repeats.", "note": "This is one small glass. Its step scatters from glass to glass by 0.6 to 1.2 V, depending on the layer, so only the mean of many is a prediction. A state's shares are as the DFT code divides it among the atoms, and another division would give other shares.", "zero_of_the_shifts": "The blank only adds HfO₂ to HfO₂, which should shift nothing, yet its vacuum step lies 0.26 ± 0.05 V from that of the stack with no layer, for an unknown cause. So the zero of these shifts is unsure by about that much, and those from the blank were mostly more negative than the measured ones. This layer's mean shift is negative from the blank and positive from the stack with no layer, so the calculation doesn't show which way it moves a threshold.", "threshold_shift_of_all_cells_V": {"mean": -0.036, "standard_error": 0.083, "cells": 109, "mean_from_the_stack_with_no_layer": 0.243}, "r2SCAN": {"vacuum_step_hafnia_less_silica_eV": -0.041, "slab_gap_eV": 2.583, "highest_filled_state_shares": {"O": 0.96, "Si": 0.0, "Hf": 0.03, "Sn": 0.01, "C": 0.0}, "lowest_empty_state_shares": {"O": 0.55, "Si": 0.16, "Hf": 0.03, "Sn": 0.25, "C": 0.0}, "threshold_shift_V": -1.484, "largest_force_left_eV_per_angstrom": 0.103, "dopants": {"C": {"effective_coordination_number": 2.9, "oxygen_bond_angstrom": 1.281, "share_of_its_oxygens_on_Si": 0.17, "share_of_its_oxygens_on_Hf": 0.5}, "Sn": {"effective_coordination_number": 5.05, "oxygen_bond_angstrom": 2.035, "share_of_its_oxygens_on_Si": 0.24, "share_of_its_oxygens_on_Hf": 0.68}}, "Si_O_Si_bridges": 43, "oxygens_on_one_Si": 9, "O_O_bonds": 0}, "structure_from_the_learned_potentials": {"cell_angstrom": [10.5, 10.5, 30.0], "elements": "O Si Si O O O Si O O O O Si O Si Si O Si Si O O O Si Si O O O O O O O O O Si O O O Si Si O O O Si O O O O Si O Si O Si O O O O Si O O Si Si O O Si Si O O Si O Si O O O Hf O O Hf O O Hf O O O Hf Hf Hf O O Hf O O Hf O O Hf O O O Hf O O O O O O Hf Hf O O O O O O O O O O O Hf Hf O O O O O O Hf Hf O O Hf O O Hf Hf Hf O O O O Hf O Hf Hf Hf O O O O O O Sn O O Sn O Sn O C O Sn Sn O O C Sn O O O", "tags": "110111100111101011111011101101111001010000000011000001100111110010010000122122112221122122111222111111122111211212221221112122122211222221111221111111111111111111111111", "positions_angstrom": [[1.202, 2.319, 9.902], [1.895, 8.237, 9.671], [0.545, 3.571, 9.089], [9.098, 3.194, 14.561], [10.469, 4.493, 10.301], [7.849, 2.71, 12.224], [4.024, 1.733, 11.713], [4.433, 6.752, 5.502], [5.133, 9.379, 5.998], [9.008, 0.677, 13.617], [4.858, 5.518, 9.732], [9.675, 5.712, 11.057], [6.708, 0.281, 18.325], [8.955, 9.348, 7.138], [5.418, 9.607, 14.334], [5.259, 4.156, 5.558], [0.313, 8.198, 12.136], [8.561, 9.651, 13.907], [1.673, 8.826, 12.833], [5.155, 1.072, 10.707], [8.544, 5.167, 12.064], [8.358, 6.497, 8.392], [2.977, 9.548, 12.135], [5.915, 4.682, 12.44], [3.585, 3.212, 11.288], [4.256, 7.725, 7.939], [8.98, 6.593, 9.886], [0.155, 6.574, 12.038], [6.817, 6.023, 8.316], [4.297, 9.456, 13.128], [9.479, 8.767, 12.878], [6.938, 9.54, 13.704], [6.209, 0.616, 9.561], [9.848, 2.943, 8.114], [9.446, 10.3, 8.352], [3.976, 6.549, 17.184], [4.066, 5.213, 5.936], [0.354, 1.88, 11.195], [5.896, 3.523, 7.968], [5.955, 1.586, 6.042], [10.474, 4.151, 5.825], [6.244, 3.152, 6.422], [1.408, 8.662, 8.175], [2.59, 8.597, 5.935], [10.284, 9.016, 6.213], [8.441, 7.936, 7.712], [7.271, 4.179, 11.779], [9.703, 0.873, 10.744], [6.064, 0.06, 6.656], [7.864, 3.404, 6.236], [1.165, 8.214, 6.642], [2.559, 4.74, 5.488], [1.379, 4.453, 7.991], [7.511, 1.595, 9.167], [2.749, 0.661, 11.848], [1.242, 4.994, 6.44], [0.971, 6.608, 6.471], [2.482, 6.706, 9.515], [8.223, 2.109, 13.693], [8.604, 0.43, 9.588], [7.333, 9.979, 10.112], [7.092, 4.136, 10.166], [9.262, 3.897, 6.9], [3.867, 6.323, 8.729], [3.079, 8.943, 10.606], [5.434, 0.229, 8.156], [4.122, 8.143, 6.341], [0.542, 8.548, 10.549], [6.134, 4.733, 9.029], [9.126, 5.378, 7.542], [7.634, 10.082, 6.499], [3.843, 5.244, 7.535], [3.577, 2.15, 18.889], [5.539, 7.595, 22.695], [5.538, 10.318, 22.502], [0.337, 2.207, 19.171], [9.039, 7.594, 22.694], [7.291, 5.108, 24.456], [7.238, 7.194, 19.07], [7.528, 3.616, 20.472], [9.041, 10.318, 22.502], [0.288, 2.668, 24.506], [9.039, 3.816, 24.083], [9.118, 4.909, 20.375], [7.475, 2.134, 18.935], [3.788, 5.109, 24.457], [9.037, 2.344, 22.694], [4.103, 4.072, 13.094], [3.788, 7.917, 24.509], [7.288, 2.667, 24.512], [5.48, 10.194, 20.196], [0.121, 8.98, 20.262], [4.586, 3.273, 17.287], [9.04, 9.065, 24.085], [0.29, 7.917, 24.508], [0.29, 10.359, 24.459], [7.35, 6.174, 20.835], [2.005, 4.772, 20.372], [1.88, 0.909, 19.087], [1.96, 3.426, 18.809], [5.047, 4.227, 14.988], [3.724, 6.154, 20.783], [7.261, 0.889, 20.833], [0.288, 5.109, 24.457], [2.04, 3.815, 24.083], [3.669, 7.271, 19.076], [10.439, 4.888, 15.862], [5.364, 8.51, 15.535], [7.289, 10.358, 24.459], [3.829, 0.915, 20.819], [7.22, 2.767, 16.932], [9.041, 5.068, 22.499], [4.275, 0.151, 18.452], [2.04, 10.318, 22.502], [5.54, 5.069, 22.5], [5.54, 2.344, 22.696], [5.727, 5.615, 18.935], [5.54, 3.815, 24.084], [7.288, 6.48, 22.983], [0.29, 6.239, 20.86], [3.702, 3.62, 20.523], [7.497, 8.824, 20.201], [2.04, 2.343, 22.694], [2.738, 1.678, 16.813], [3.789, 2.668, 24.509], [3.789, 1.228, 22.985], [5.583, 4.361, 20.514], [7.29, 7.917, 24.511], [2.038, 5.069, 22.5], [2.039, 9.065, 24.084], [0.212, 3.674, 20.628], [9.183, 0.964, 18.9], [0.288, 6.479, 22.982], [5.54, 9.065, 24.085], [0.288, 1.229, 22.984], [2.039, 7.595, 22.692], [3.789, 10.359, 24.46], [0.222, 0.97, 20.933], [2.255, 4.588, 13.64], [9.01, 10.199, 20.456], [4.484, 2.092, 13.259], [7.288, 1.229, 22.985], [3.788, 6.48, 22.982], [2.159, 9.976, 20.376], [5.511, 8.308, 18.619], [10.163, 8.433, 17.159], [7.918, 8.452, 17.265], [9.162, 3.621, 18.493], [3.937, 8.869, 20.556], [8.986, 9.207, 15.446], [0.401, 7.443, 19.011], [0.371, 2.602, 12.55], [5.575, 2.525, 19.475], [5.517, 2.379, 15.699], [9.133, 6.409, 18.863], [5.497, 9.706, 17.157], [1.538, 2.106, 15.034], [9.019, 8.66, 16.675], [6.879, 1.818, 14.441], [8.712, 4.163, 16.547], [0.627, 3.747, 14.352], [5.071, 0.389, 15.444], [2.128, 8.566, 18.815], [1.607, 1.936, 16.343], [5.277, 5.178, 16.874], [0.514, 2.052, 17.002], [1.871, 6.085, 18.838], [7.266, 5.57, 16.726]]}, "structure_after_r2SCAN": {"cell_angstrom": [10.5, 10.5, 30.0], "elements": "O Si Si O O O Si O O O O Si O Si Si O Si Si O O O Si Si O O O O O O O O O Si O O O Si Si O O O Si O O O O Si O Si O Si O O O O Si O O Si Si O O Si Si O O Si O Si O O O Hf O O Hf O O Hf O O O Hf Hf Hf O O Hf O O Hf O O Hf O O O Hf O O O O O O Hf Hf O O O O O O O O O O O Hf Hf O O O O O O Hf Hf O O Hf O O Hf Hf Hf O O O O Hf O Hf Hf Hf O O O O O O Sn O O Sn O Sn O C O Sn Sn O O C Sn O O O", "tags": "110111100111101011111011101101111001010000000011000001100111110010010000122122112221122122111222111111122111211212221221112122122211222221111221111111111111111111111111", "positions_angstrom": [[1.212, 2.278, 9.833], [1.862, 8.137, 9.618], [0.545, 3.571, 9.089], [8.974, 2.808, 14.433], [10.444, 4.428, 10.294], [7.953, 2.559, 12.023], [3.951, 1.53, 11.666], [4.433, 6.752, 5.502], [5.133, 9.379, 5.998], [8.979, 0.359, 13.458], [4.858, 5.517, 9.736], [9.65, 5.623, 11.05], [6.583, -0.647, 17.89], [8.955, 9.348, 7.138], [5.457, 9.092, 13.988], [5.259, 4.156, 5.558], [0.36, 7.995, 12.074], [8.54, 9.326, 13.75], [1.72, 8.621, 12.744], [5.132, 0.883, 10.724], [8.532, 5.071, 12.063], [8.358, 6.497, 8.392], [2.955, 9.378, 11.989], [5.914, 4.447, 12.34], [3.577, 3.018, 11.224], [4.256, 7.725, 7.939], [8.971, 6.548, 9.896], [0.247, 6.381, 11.984], [6.817, 6.023, 8.316], [4.349, 9.204, 12.79], [9.501, 8.488, 12.752], [6.97, 9.097, 13.389], [6.214, 0.52, 9.576], [9.848, 2.943, 8.114], [9.446, 10.3, 8.352], [3.821, 5.892, 16.721], [4.066, 5.213, 5.936], [0.437, 1.738, 11.132], [5.896, 3.523, 7.968], [5.955, 1.586, 6.042], [10.474, 4.151, 5.825], [6.244, 3.152, 6.422], [1.408, 8.662, 8.175], [2.59, 8.597, 5.935], [10.284, 9.016, 6.213], [8.441, 7.936, 7.712], [7.311, 4.036, 11.711], [9.764, 0.739, 10.715], [6.064, 0.06, 6.656], [7.864, 3.404, 6.236], [1.165, 8.214, 6.642], [2.559, 4.74, 5.488], [1.379, 4.453, 7.991], [7.499, 1.538, 9.237], [2.643, 0.49, 11.727], [1.242, 4.994, 6.44], [0.971, 6.608, 6.471], [2.441, 6.614, 9.458], [8.166, 1.778, 13.45], [8.605, 0.367, 9.609], [7.344, 9.874, 10.073], [7.15, 4.126, 10.098], [9.262, 3.897, 6.9], [3.867, 6.323, 8.729], [3.074, 8.843, 10.456], [5.434, 0.229, 8.156], [4.122, 8.143, 6.341], [0.527, 8.402, 10.502], [6.134, 4.733, 9.029], [9.126, 5.378, 7.542], [7.634, 10.082, 6.499], [3.843, 5.244, 7.535], [3.423, 1.18, 18.394], [5.387, 6.554, 22.237], [5.385, 9.278, 22.043], [0.201, 1.22, 18.721], [8.886, 6.554, 22.235], [7.138, 4.068, 23.998], [7.101, 6.202, 18.594], [7.355, 2.621, 20.006], [8.889, 9.277, 22.044], [0.136, 1.627, 24.048], [8.886, 2.775, 23.625], [8.976, 3.906, 19.943], [7.318, 1.195, 18.446], [3.635, 4.068, 23.998], [8.884, 1.303, 22.235], [4.059, 3.909, 13.0], [3.635, 6.876, 24.05], [7.136, 1.626, 24.053], [5.326, 9.231, 19.76], [-0.059, 7.98, 19.794], [4.299, 2.505, 16.781], [8.888, 8.024, 23.627], [0.137, 6.876, 24.05], [0.137, 9.319, 24.0], [7.215, 5.165, 20.341], [1.862, 3.777, 19.923], [1.74, -0.061, 18.61], [1.809, 2.459, 18.336], [5.137, 3.746, 14.716], [3.541, 5.148, 20.375], [7.091, -0.1, 20.374], [0.135, 4.069, 23.998], [1.887, 2.774, 23.625], [3.533, 6.352, 18.714], [10.304, 4.422, 15.831], [5.285, 7.832, 14.993], [7.136, 9.317, 24.0], [3.685, -0.076, 20.348], [7.035, 2.08, 16.532], [8.888, 4.028, 22.041], [4.117, -0.827, 17.995], [1.887, 9.277, 22.043], [5.387, 4.028, 22.042], [5.387, 1.303, 22.238], [5.4, 4.732, 18.586], [5.387, 2.775, 23.625], [7.136, 5.439, 22.524], [0.135, 5.231, 20.386], [3.541, 2.599, 20.072], [7.446, 7.823, 19.698], [1.887, 1.302, 22.235], [2.593, 0.691, 16.325], [3.636, 1.627, 24.051], [3.636, 0.188, 22.526], [5.402, 3.352, 20.079], [7.137, 6.876, 24.052], [1.885, 4.028, 22.042], [1.886, 8.024, 23.626], [0.071, 2.664, 20.19], [9.033, 0.032, 18.447], [0.135, 5.438, 22.524], [5.387, 8.024, 23.627], [0.135, 0.188, 22.525], [1.886, 6.554, 22.234], [3.636, 9.318, 24.001], [0.113, -0.058, 20.46], [2.245, 4.34, 13.673], [8.855, 9.228, 19.993], [4.278, 1.854, 13.243], [7.135, 0.188, 22.526], [3.636, 5.439, 22.524], [1.967, 9.016, 19.922], [5.408, 7.396, 18.22], [10.002, 7.644, 16.772], [7.756, 7.61, 16.79], [9.038, 2.686, 18.089], [3.775, 7.895, 20.12], [8.866, 8.847, 15.287], [0.266, 6.448, 18.556], [0.372, 2.505, 12.456], [5.404, 1.587, 18.922], [5.373, 1.754, 15.242], [9.021, 5.406, 18.361], [5.382, 8.786, 16.749], [1.538, 1.714, 14.712], [8.874, 7.973, 16.331], [6.712, 1.395, 13.89], [8.547, 3.572, 16.349], [0.616, 3.426, 14.326], [5.166, -0.255, 15.159], [1.954, 7.602, 18.4], [1.508, 1.169, 15.92], [5.041, 4.43, 16.587], [0.39, 1.181, 16.533], [1.774, 5.117, 18.398], [7.058, 4.898, 16.62]]}, "run_times": ["melt and quench of 2 cells with the learned potential PET-MAD, 64 runs (168 atoms): 2,251 to 5,944 s each on 4 vCPUs (AMD EPYC, Intel Xeon).", "r²SCAN relaxation, 119 runs (168 atoms): 182 to 920 s each on 16 vCPUs (AMD EPYC, Intel Xeon).", "HSE06 single point, 4 runs (168 atoms): 528 to 928 s each on 16 vCPUs (AMD EPYC, Intel Xeon)."]}